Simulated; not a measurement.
{"formula": "C8H18BBr2NO2", "space_group": "P-1", "property": "effective masses", "method": {"name": "r²SCAN+rVV10 without spin–orbit coupling or phonons, as the bare bands' conductivity masses, averaged over each edge's carriers at 300 K", "program": "The DFT code and BoltzTraP2 26.3.1"}, "notes": ["A carrier's mass is the harmonic mean over directions.", "The distance to the next band is the least at one k-point, among the states within 0.1 eV of the edge.", "A density-of-states mass gives the effective density of states at 300 K, and can lie under the conductivity mass where a band isn't parabolic.", "Values are capped at 50 mₑ. A heavier mass is only rough, and the interpolation's noise can make it far too light.", "Coordinates of k are in the reciprocal axes of the conventional cell.", "The remaining notes are on the crystal's structure and ground state.", "In a crystal of molecules, the gap in r²SCAN+rVV10 was typically 35 to 45% narrower than by G₀W₀ in our tests."], "caution": "Some of these results are doubtful; see the notes after them.", "values": {"electron_mass_mₑ": 11, "electron_masses_by_direction_mₑ": {"at 12° from [011]": 4.7, "at 16° from a": 30, "at 13° from [11−1]": 42}, "electron_density_of_states_mass_mₑ": 12, "effective_density_of_conduction_states_at_300_K_per_cm3": 9.9e+20, "conduction_bottom_at": "near k = (−0.26, 0.1, 0.55)", "distance_to_the_next_conduction_band_eV": 0.02, "hole_mass_mₑ": 44, "hole_masses_by_direction_mₑ": {"at 10° from [011]": 28, "at 12° from the normal to the bc plane": 35, "at 7° from [01−1]": "over 50"}, "hole_density_of_states_mass_mₑ": 15, "effective_density_of_valence_states_at_300_K_per_cm3": 1.4e+21, "valence_top_at": "zone-boundary point k = (−0.5, 0.5, 0.5)", "distance_to_the_next_valence_band_eV": 0.05}, "structure": {"cell": {"a": 6.763, "b": 9.392, "c": 10.38, "alpha": 103.44, "beta": 101.34, "gamma": 99.28}, "sites": [["C", "2i", 0.0787, 0.1123, 0.3834], ["C", "2i", 0.0566, 0.6991, 0.7293], ["C", "2i", 0.1188, 0.2199, 0.2974], ["C", "2i", 0.2635, 0.0464, 0.7], ["C", "2i", 0.2473, 0.6202, 0.0916], ["C", "2i", 0.2787, 0.8876, 0.1388], ["C", "2i", 0.3248, 0.331, 0.3656], ["C", "2i", 0.3269, 0.7711, 0.3256], ["H", "2i", -0.017, 0.8384, 0.5312], ["H", "2i", 0.0232, 0.6243, 0.7924], ["H", "2i", 0.0749, 0.6308, 0.6331], ["H", "2i", 0.0851, 0.6136, 0.0923], ["H", "2i", 0.1304, 0.1521, 0.1989], ["H", "2i", 0.1161, 0.8697, 0.1399], ["H", "2i", 0.1616, 0.7598, 0.3163], ["H", "2i", 0.2047, 0.7764, 0.7813], ["H", "2i", 0.2198, 0.0774, 0.4222], ["H", "2i", 0.3207, 0.4006, 0.465], ["H", "2i", 0.2695, 0.6151, -0.0101], ["H", "2i", 0.2964, 0.8806, 0.0359], ["H", "2i", 0.3023, 0.5293, 0.1256], ["H", "2i", 0.3596, 0.405, 0.3022], ["H", "2i", 0.3628, 0.9957, 0.2073], ["H", "2i", 0.3784, 0.6783, 0.3581], ["H", "2i", 0.4109, 0.877, 0.3974], ["H", "2i", 0.4522, 0.2734, 0.3809], ["B", "2i", 0.3915, 0.2063, 0.8052], ["O", "2i", 0.0624, 0.026, 0.6998], ["O", "2i", 0.3328, 0.954, 0.6289], ["N", "2i", 0.3664, 0.7671, 0.1874], ["Br", "2i", 0.2778, 0.3742, 0.7442], ["Br", "2i", 0.346, 0.2098, 0.9945]], "relaxed_in": "r²SCAN+rVV10", "starting_structure": "a measured one from the Crystallography Open Database"}, "ground_state": {"method": "r²SCAN+rVV10", "program": "dft", "energy_above_hull_meV_per_atom": 169, "magnetic_order": "none"}, "notes_on_the_results": {"notes": ["Holes, whose edge lies at the zone-boundary point k = (−0.5, 0.5, 0.5): 28.2 mₑ at 10° from [011], 34.6 at 12° from the normal to the bc plane and 240 at 7° from [01−1], with a harmonic mean of 43.7. Their density-of-states mass, with all bands and valleys, is 14.7 mₑ. At the edge's own wavevector, the next band lies 0.12 eV lower. Among the states within 0.1 eV of the edge, that vertical distance falls to about 0.05 eV.", "HSE06 puts the valence top at zone-boundary point k = (0.5, −0.5, 0), so the holes' masses may differ from these.", "The remaining notes are on the crystal's structure and ground state.", "Its volume ends 7% smaller than in the measured structure from which it began. The calculation leaves out thermal and zero-point expansion."], "on_the_method": {"known_error": "We have no test on crystals of molecules or on bands as narrow as its electrons' and holes', whose masses depend strongly on the functional, and whose real carriers often hop as small polarons."}}, "run_times": {"this_property": ["r²SCAN+rVV10 single point with band energies, 5 runs (64 atoms, 16 k-points): from 12 s (bands at 1 k-point) to 77 s (bands at 287 k-points) on 16 vCPUs (Intel Xeon), summing to 3.8 min.", "BoltzTraP2, band interpolation and Boltzmann transport (64 atoms, 6 bands, 297 irreducible k-points): 3 s on 4 vCPUs (AMD EPYC).", "Together these used 62 vCPU-minutes."]}}